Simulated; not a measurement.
{"material": "amorphous SiO₂/largely crystalline HfO₂ with an oxide layer of 75% Lu and 25% V", "family": "dipole layers between amorphous silica and largely crystalline hafnia", "design": {"dopant": "Lu", "codopant": "V", "share": 25}, "added_cations_1e14_per_cm2": {"Lu": 5.44, "V": 1.81}, "method": "Learned potentials made this structure. NEP89 quenched the two films, and PET-MAD relaxed them, and then, with every mass set to 25 u, melted the middle of the stack at 5000 K, held it at 3200 K for 4.5 ps, cooled it to 1400 K in 9 ps and then to 100 K, and relaxed it. r²SCAN at 500 eV (PAW, Γ point, dipole correction) then relaxed it for up to 12 steps, towards 0.12 eV/Å. Atoms tagged 0 stayed where the potentials put them, and those tagged 2 moved as one body. The undoped stacks' and crystalline oxides' values were calculated beforehand in the DFT code, with the same PAW files. A threshold shift is the vacuum step of a blank, which is the same stack with a layer of HfO₂, less this stack's.", "check_against_measurements": "This method missed its check: for six elements, differences between mean shifts were 0.32 V off, where 0.25 was allowed and predicting no change gives 0.44. That supports a large change's direction, and not its size. The other quantities are unchecked. No measured shift was compared for Lu. No measured shift was compared for V.", "limits": "There is no silicon channel, gate metal or fixed charge, and the layer was put at the interface by hand. The potentials have no explicit long-range electrostatics. PET-MAD's energies favour large dipoles more than r²SCAN's do, so it probably exaggerates differences between layers. The slab's free faces can set its gap. The melt's height is fixed by an assumed volume for each oxide, which the added thickness mostly repeats.", "note": "This is one small glass. Its step scatters from glass to glass by 0.6 to 1.2 V, depending on the layer, so only the mean of many is a prediction. A state's shares are as the DFT code divides it among the atoms, and another division would give other shares.", "zero_of_the_shifts": "The blank only adds HfO₂ to HfO₂, which should shift nothing, yet its vacuum step lies 0.26 ± 0.05 V from that of the stack with no layer, for an unknown cause. So the zero of these shifts is unsure by about that much, and those from the blank were mostly more negative than the measured ones. This layer's mean shift is negative from the blank and positive from the stack with no layer, so the calculation doesn't show which way it moves a threshold.", "threshold_shift_of_all_cells_V": {"mean": -0.107, "standard_error": 0.081, "cells": 127, "mean_from_the_stack_with_no_layer": 0.166}, "r2SCAN": {"vacuum_step_hafnia_less_silica_eV": -1.559, "slab_gap_eV": 2.835, "highest_filled_state_shares": {"Si": 0.0, "O": 0.96, "Hf": 0.04, "Lu": 0.0, "V": 0.0}, "lowest_empty_state_shares": {"Si": 0.01, "O": 0.29, "Hf": 0.0, "Lu": 0.02, "V": 0.67}, "threshold_shift_V": -0.463, "largest_force_left_eV_per_angstrom": 0.091, "dopants": {"Lu": {"effective_coordination_number": 5.0, "oxygen_bond_angstrom": 2.187, "share_of_its_oxygens_on_Si": 0.62, "share_of_its_oxygens_on_Hf": 0.46}, "V": {"effective_coordination_number": 3.93, "oxygen_bond_angstrom": 1.723, "share_of_its_oxygens_on_Si": 0.25, "share_of_its_oxygens_on_Hf": 0.5}}, "Si_O_Si_bridges": 40, "oxygens_on_one_Si": 17, "O_O_bonds": 0}, "structure_from_the_learned_potentials": {"cell_angstrom": [10.5, 10.5, 29.0], "elements": "Si O Si O Si O Si Si O O O Si O Si O O O Si O O O O Si O Si O O O O Si O O O O O O Si Si Si Si Si O O O O O Si O O O O O O O O O Si O O O Si Si O O O Si O Si O O Si Si O O Hf Hf O O Hf O Hf O O O O Hf Hf O Hf O Hf O O Hf O O O O O Hf O Hf O O O O Hf O O O O Hf O O Hf O O Hf Hf O O Hf O Hf Hf O Hf O O O Hf O O O Hf O O O O O O Hf Hf O O Lu O O O O Lu O Lu O O O O O V Lu V O O Lu Lu O", "tags": "0101000011111101111111011001100100101110100001111000001000010100110100101212211221211221122211122111212111112212111122111222121212212212221212221111111111111111111111", "positions_angstrom": [[3.743, 9.258, 7.168], [2.39, 2.761, 10.038], [0.996, 9.025, 6.326], [4.722, 3.442, 10.923], [5.669, 6.847, 7.334], [3.729, 0.395, 7.381], [1.188, 6.043, 6.007], [9.689, 3.949, 5.775], [8.949, 0.01, 14.874], [1.565, 7.339, 10.099], [2.388, 8.412, 15.262], [8.706, 1.07, 9.202], [9.255, 1.322, 12.859], [1.373, 3.854, 10.716], [6.398, 7.084, 8.759], [6.691, 5.304, 15.903], [7.6, 6.052, 13.403], [9.947, 10.291, 13.526], [0.243, 4.458, 9.745], [6.098, 1.821, 12.541], [7.183, 5.41, 10.784], [7.41, 7.664, 15.584], [3.985, 4.706, 6.128], [0.023, 8.795, 14.27], [5.221, 0.005, 15.649], [5.349, 4.508, 5.202], [6.988, 3.467, 7.036], [8.594, 10.152, 9.957], [4.11, 0.902, 10.439], [10.188, 5.199, 8.441], [9.614, 4.097, 7.403], [5.85, 4.283, 12.958], [8.946, 6.193, 8.725], [3.477, 3.138, 6.367], [3.943, 7.087, 11.424], [4.702, 2.614, 8.448], [7.247, 4.858, 12.326], [8.1, 9.188, 11.149], [4.059, 2.397, 9.906], [4.295, 1.884, 7.064], [7.801, 6.162, 15.02], [2.595, 9.152, 6.018], [4.532, 5.652, 7.378], [8.241, 4.316, 5.07], [0.747, 9.041, 7.937], [0.535, 2.911, 11.788], [2.411, 6.7, 11.347], [8.231, 7.7, 10.623], [2.142, 5.086, 11.386], [8.18, 1.117, 6.032], [0.695, 7.567, 5.66], [9.844, 1.242, 8.041], [0.072, 10.287, 5.838], [0.232, 5.026, 5.189], [1.46, 9.93, 10.273], [2.716, 5.594, 5.603], [6.854, 4.629, 5.884], [5.634, 1.477, 6.251], [7.288, 1.22, 8.442], [8.501, 3.8, 12.39], [9.772, 1.103, 6.39], [9.41, 2.577, 11.845], [5.046, 8.304, 6.831], [3.22, 8.6, 8.561], [8.951, 2.193, 10.344], [7.652, 6.54, 9.678], [6.85, 6.189, 6.394], [1.724, 8.744, 9.239], [0.929, 5.877, 7.618], [10.278, 2.436, 5.591], [4.975, 2.945, 12.46], [7.044, 1.832, 6.946], [10.143, 2.598, 17.842], [3.223, 3.28, 21.917], [2.13, 9.379, 17.194], [1.975, 6.772, 23.504], [6.078, 5.026, 23.927], [3.912, 8.129, 17.675], [2.511, 0.43, 20.063], [0.828, 5.023, 23.93], [1.975, 3.274, 23.504], [4.502, 1.38, 20.27], [8.473, 3.274, 21.918], [0.689, 4.91, 18.108], [2.057, 2.341, 19.782], [9.886, 8.522, 22.4], [7.225, 3.275, 23.504], [7.33, 9.43, 19.528], [4.166, 3.131, 19.371], [0.83, 8.523, 23.924], [4.637, 8.526, 22.399], [5.752, 10.276, 22.114], [5.74, 3.038, 18.133], [5.454, 7.221, 16.387], [2.034, 7.082, 19.496], [0.83, 1.525, 23.927], [8.472, 6.777, 21.917], [9.865, 1.556, 20.262], [1.733, 7.25, 12.796], [5.354, 9.428, 18.779], [3.271, 5.028, 23.876], [7.752, 7.48, 19.869], [0.501, 6.771, 22.114], [8.366, 2.944, 16.024], [4.4, 8.557, 20.307], [0.619, 7.961, 17.345], [9.435, 10.25, 19.508], [3.517, 10.445, 18.456], [0.503, 3.275, 22.113], [3.221, 10.274, 21.916], [9.104, 10.268, 17.565], [9.888, 5.022, 22.401], [8.739, 6.953, 18.316], [1.055, 0.241, 13.391], [0.28, 3.313, 19.541], [1.036, 0.251, 16.266], [8.522, 1.528, 23.875], [1.974, 10.273, 23.501], [0.224, 6.635, 18.963], [2.977, 3.322, 17.697], [3.651, 0.292, 15.864], [9.888, 1.525, 22.4], [6.079, 1.524, 23.929], [7.223, 6.775, 23.503], [6.412, 3.23, 16.305], [3.272, 8.525, 23.874], [3.905, 6.777, 19.398], [3.271, 1.526, 23.869], [1.011, 10.059, 19.067], [8.519, 5.026, 23.872], [4.637, 5.026, 22.4], [10.023, 5.071, 20.285], [8.522, 8.525, 23.876], [8.471, 10.276, 21.918], [9.745, 1.363, 16.315], [5.751, 3.275, 22.115], [3.222, 6.775, 21.917], [6.08, 8.527, 23.926], [6.176, 1.33, 15.586], [0.499, 10.274, 22.114], [6.02, 7.335, 18.766], [4.639, 1.525, 22.398], [7.225, 10.275, 23.505], [5.751, 6.777, 22.112], [5.554, 9.796, 14.252], [10.431, 4.339, 16.202], [6.651, 9.408, 11.846], [4.447, 4.958, 20.159], [9.695, 8.356, 20.246], [3.112, 9.507, 12.88], [9.382, 8.452, 16.179], [4.452, 3.562, 15.505], [7.135, 0.41, 13.434], [9.344, 6.016, 15.459], [0.475, 2.544, 15.184], [2.014, 4.845, 15.617], [9.081, 9.441, 12.425], [4.788, 7.192, 14.648], [3.378, 4.448, 16.483], [4.96, 8.272, 12.801], [1.779, 8.693, 13.752], [5.828, 9.475, 16.797], [4.245, 5.706, 17.369], [2.311, 1.592, 14.772], [2.392, 0.7, 11.534], [3.541, 2.359, 13.089]]}, "structure_after_r2SCAN": {"cell_angstrom": [10.5, 10.5, 29.0], "elements": "Si O Si O Si O Si Si O O O Si O Si O O O Si O O O O Si O Si O O O O Si O O O O O O Si Si Si Si Si O O O O O Si O O O O O O O O O Si O O O Si Si O O O Si O Si O O Si Si O O Hf Hf O O Hf O Hf O O O O Hf Hf O Hf O Hf O O Hf O O O O O Hf O Hf O O O O Hf O O O O Hf O O Hf O O Hf Hf O O Hf O Hf Hf O Hf O O O Hf O O O Hf O O O O O O Hf Hf O O Lu O O O O Lu O Lu O O O O O V Lu V O O Lu Lu O", "tags": "0101000011111101111111011001100100101110100001111000001000010100110100101212211221211221122211122111212111112212111122111222121212212212221212221111111111111111111111", "positions_angstrom": [[3.743, 9.258, 7.168], [2.507, 2.991, 10.021], [0.996, 9.025, 6.326], [4.862, 3.666, 10.873], [5.669, 6.847, 7.334], [3.729, 0.395, 7.381], [1.188, 6.043, 6.007], [9.689, 3.949, 5.775], [9.089, 0.38, 14.843], [1.538, 7.463, 10.173], [2.59, 8.862, 15.222], [8.715, 1.179, 9.204], [9.33, 1.461, 12.712], [1.461, 4.027, 10.724], [6.398, 7.084, 8.759], [6.911, 5.792, 15.89], [7.824, 6.271, 13.369], [10.03, 10.512, 13.491], [0.287, 4.553, 9.769], [6.325, 2.03, 12.302], [7.261, 5.558, 10.811], [7.584, 8.129, 15.39], [3.985, 4.706, 6.128], [0.149, 9.105, 14.322], [5.329, 0.479, 15.514], [5.349, 4.508, 5.202], [6.988, 3.467, 7.036], [8.704, 10.322, 10.047], [4.163, 1.099, 10.531], [10.188, 5.199, 8.441], [9.614, 4.097, 7.403], [6.089, 4.424, 12.995], [8.946, 6.193, 8.725], [3.477, 3.138, 6.367], [3.949, 7.272, 11.433], [4.702, 2.614, 8.448], [7.448, 5.049, 12.341], [8.206, 9.298, 11.176], [4.151, 2.572, 9.941], [4.295, 1.884, 7.064], [8.009, 6.596, 14.956], [2.595, 9.152, 6.018], [4.532, 5.652, 7.378], [8.241, 4.316, 5.07], [0.747, 9.041, 7.937], [0.651, 2.974, 11.718], [2.415, 6.877, 11.43], [8.29, 7.85, 10.532], [2.138, 5.258, 11.482], [8.18, 1.117, 6.032], [0.695, 7.567, 5.66], [9.844, 1.242, 8.041], [0.072, 10.287, 5.838], [0.232, 5.026, 5.189], [1.499, 10.069, 10.174], [2.716, 5.594, 5.603], [6.854, 4.629, 5.884], [5.634, 1.477, 6.251], [7.288, 1.22, 8.442], [8.722, 4.017, 12.342], [9.772, 1.103, 6.39], [9.502, 2.739, 11.742], [5.046, 8.304, 6.831], [3.22, 8.6, 8.561], [8.977, 2.396, 10.25], [7.69, 6.637, 9.664], [6.85, 6.189, 6.394], [1.731, 8.8, 9.234], [0.929, 5.877, 7.618], [10.278, 2.436, 5.591], [5.187, 3.147, 12.393], [7.044, 1.832, 6.946], [10.372, 3.207, 17.644], [3.521, 3.933, 21.764], [2.358, 9.953, 17.128], [2.272, 7.425, 23.351], [6.375, 5.679, 23.774], [4.16, 8.708, 17.568], [2.765, 1.1, 19.933], [1.126, 5.676, 23.777], [2.273, 3.927, 23.351], [4.744, 2.06, 20.124], [8.77, 3.926, 21.765], [0.985, 5.514, 17.958], [2.312, 3.012, 19.602], [10.184, 9.175, 22.246], [7.522, 3.927, 23.351], [7.578, 10.016, 19.425], [4.416, 3.766, 19.164], [1.128, 9.176, 23.771], [4.935, 9.179, 22.246], [6.05, 10.929, 21.961], [5.983, 3.537, 17.935], [5.661, 7.712, 16.285], [2.289, 7.729, 19.373], [1.128, 2.178, 23.774], [8.769, 7.43, 21.764], [10.141, 2.194, 20.115], [1.786, 7.477, 12.871], [5.619, 10.016, 18.633], [3.569, 5.681, 23.723], [8.008, 8.08, 19.73], [0.798, 7.424, 21.961], [8.516, 3.369, 15.817], [4.698, 9.167, 20.177], [0.85, 8.544, 17.24], [9.69, 10.87, 19.416], [3.782, 11.03, 18.375], [0.8, 3.928, 21.96], [3.519, 10.926, 21.763], [9.305, 10.871, 17.505], [10.185, 5.675, 22.248], [9.0, 7.626, 18.148], [1.13, 0.498, 13.328], [0.514, 3.936, 19.35], [1.208, 0.767, 16.164], [8.82, 2.181, 23.722], [2.271, 10.926, 23.348], [0.504, 7.241, 18.816], [3.23, 3.846, 17.466], [3.781, 0.766, 15.827], [10.185, 2.178, 22.247], [6.377, 2.177, 23.776], [7.521, 7.428, 23.35], [6.58, 3.707, 16.092], [3.57, 9.177, 23.721], [4.162, 7.388, 19.287], [3.569, 2.179, 23.716], [1.269, 10.689, 18.958], [8.816, 5.678, 23.719], [4.935, 5.679, 22.247], [10.273, 5.699, 20.125], [8.82, 9.178, 23.723], [8.769, 10.929, 21.765], [9.909, 1.89, 16.165], [6.049, 3.928, 21.962], [3.52, 7.428, 21.764], [6.378, 9.18, 23.774], [6.266, 1.801, 15.333], [0.796, 10.926, 21.961], [6.286, 7.912, 18.631], [4.937, 2.177, 22.245], [7.523, 10.928, 23.352], [6.048, 7.43, 21.96], [5.521, 10.176, 14.142], [10.736, 4.859, 16.045], [6.755, 9.544, 11.85], [4.727, 5.567, 20.014], [9.97, 8.969, 20.108], [3.132, 9.752, 12.738], [9.497, 8.939, 16.224], [4.69, 4.2, 15.319], [7.236, 0.638, 13.358], [9.535, 6.494, 15.443], [0.642, 3.034, 14.999], [2.236, 5.417, 15.426], [9.186, 9.538, 12.461], [4.921, 7.502, 14.591], [3.606, 5.036, 16.3], [4.981, 8.552, 12.737], [1.878, 8.99, 13.746], [6.066, 10.022, 16.647], [4.442, 6.254, 17.304], [2.401, 1.954, 14.632], [2.334, 0.891, 11.416], [3.786, 2.627, 13.089]]}, "run_times": ["melt and quench of 2 cells with the learned potential PET-MAD, 64 runs (166 atoms): 2,154 to 5,784 s each on 4 vCPUs (AMD EPYC, Intel Xeon).", "r²SCAN relaxation, 128 runs (166 atoms): 105 to 1,331 s each on 16 vCPUs (AMD EPYC, Intel Xeon).", "HSE06 single point, 4 runs (166 atoms): 448 to 877 s each on 16 vCPUs (AMD EPYC, Intel Xeon)."]}